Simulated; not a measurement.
{"formula": "Na2ZnBr4", "space_group": "Pnma", "property": "lattice thermal conductivity", "of": {"temperature_K": 300}, "method": {"name": "the phonons' Boltzmann equation with three-phonon, four-phonon and isotope scattering, and wave-like tunnelling between branches, on forces from r²SCAN+rVV10", "program": "The DFT code, phono3py 4.13 and FourPhonon 1.3, with our own scripts for the force constants", "known_error": "In our test of r²SCAN near 300 K on 7 crystals with such strongly damped phonons, it was typically a factor of 1.4 from the measured value, and mostly too low."}, "notes": ["The conductivity is a mean over directions, for the perfect lattice as it is at 0 K, whether or not that survives to this temperature.", "The force constants were fitted to the forces in 50 randomly displaced supercells, with Born charges found by perturbation theory with r²SCAN.", "The strongest bonds set the cubic forces' share, which says little of a loosely held atom.", "The carriers' medians are weighted by the heat that each mode carries, and that of the free path needn't be the product of the other two. These medians follow whichever modes still carry the heat, so more scattering can raise them.", "Branches are counted from the lowest at each wavevector.", "The phonons' mesh has 189 wavevectors, and a listed mode's share of the heat is that of all its equivalent wavevectors together. The modes nearest Γ also stand for the longer waves that the mesh misses, so their shares, and those of the lowest frequencies, depend on the mesh. The four-phonon rates are sampled at random, so the lifetime and share of a mode that is scattered mostly that way can be far off.", "Tunnelling between branches is in the conductivity, and is left out of the shares of the heat and of the medians.", "An element's sites are numbered in the order in which the structure lists them.", "Wavevectors q are in the reciprocal axes of the conventional cell.", "The remaining notes are on the crystal's structure and ground state.", "The gap of a halide in r²SCAN+rVV10 is typically 25 to 35% too narrow, by our tests."], "caution": "Some of these results are doubtful; see the notes after them.", "values": {"conductivity_W_per_m_K": 0.74, "conductivity_by_axis_W_per_m_K": {"a": 0.54, "b": 0.7, "c": 0.98}, "isotopically_pure_conductivity_W_per_m_K": 0.74, "conductivity_in_100_nm_grains_W_per_m_K": 0.63, "conductivity_by_axis_within_one_100_nm_grain_W_per_m_K": {"a": 0.47, "b": 0.6, "c": 0.83}, "frequency_below_which_heat_is_carried_in_100_nm_grains_cm-1": {"50%": 27, "90%": 73}, "percent_of_heat_by_the_lowest_three_branches_in_100_nm_grains": 51, "lattice_thermal_diffusivity_mm2_per_s": 0.53, "isochoric_heat_capacity_MJ_per_m3_K": 1.4, "heat_carriers": {"median_free_path_nm": 14, "median_speed_km_per_s": 1.3, "median_lifetime_ps": 10, "percent_of_heat_capacity_that_carries_half_the_heat": 1.1}, "frequency_below_which_heat_is_carried_cm-1": {"50%": 24, "90%": 65}, "percent_of_heat_by_frequency_cm-1": {"0 to 20": 37, "20 to 30": 28, "30 to 40": 12, "40 to 50": 8, "50 to 60": 5, "60 to 70": 3, "70 to 80": 2, "80 to 90": 2, "over 90": 4}, "percent_of_heat_by_branch": {"1": 17, "2": 23, "3": 18, "4": 5, "5": 5, "6": 2, "7 to 84": 31}, "modes_that_carry_the_most_heat": [{"branch": 3, "at": "q = (0, 0, 1/9)", "equivalent_wavevectors": 2, "frequency_cm-1": 18, "speed_km_per_s": 3.2, "lifetime_ps": 34, "percent_of_heat": 5.1}, {"branch": 2, "at": "q = (1/3, 1/7, 1/9)", "equivalent_wavevectors": 8, "frequency_cm-1": 16, "speed_km_per_s": 1.4, "lifetime_ps": 30, "percent_of_heat": 3.4}, {"branch": 3, "at": "q = (0, 1/7, 1/9)", "equivalent_wavevectors": 4, "frequency_cm-1": 23, "speed_km_per_s": 2.8, "lifetime_ps": 14, "percent_of_heat": 3.2}, {"branch": 3, "at": "q = (0, 1/7, 0)", "equivalent_wavevectors": 2, "frequency_cm-1": 15, "speed_km_per_s": 2.5, "lifetime_ps": 32, "percent_of_heat": 3.0}, {"branch": 2, "at": "q = (1/3, 0, 1/9)", "equivalent_wavevectors": 4, "frequency_cm-1": 14, "speed_km_per_s": 1.4, "lifetime_ps": 33, "percent_of_heat": 2.3}, {"branch": 2, "at": "q = (0, 1/7, 1/9)", "equivalent_wavevectors": 4, "frequency_cm-1": 12, "speed_km_per_s": 1.4, "lifetime_ps": 37, "percent_of_heat": 2.1}, {"branch": 3, "at": "q = (1/3, 0, 0)", "equivalent_wavevectors": 2, "frequency_cm-1": 20, "speed_km_per_s": 2.1, "lifetime_ps": 17, "percent_of_heat": 1.9}, {"branch": 5, "at": "q = (1/3, 0, 1/9)", "equivalent_wavevectors": 4, "frequency_cm-1": 27, "speed_km_per_s": 2.4, "lifetime_ps": 8.3, "percent_of_heat": 1.7}], "heat_capacity_weighted_anharmonic_linewidth_percent_of_frequency": 6.1, "that_linewidth_without_four_phonon_scattering_percent": 3.8, "cubic_forces_at_classical_thermal_displacements_percent_of_harmonic": 30, "four_phonon_percent_of_heat_carrying_phonons_scattering": 20, "tunnelling_percent_of_conductivity": 23}, "structure": {"cell": {"a": 14.264, "b": 8.386, "c": 6.713}, "sites": [["Na", "4a", 0, 0, 0], ["Na", "4c", 0.2323, 0.25, 0.4897], ["Zn", "4c", 0.4101, 0.25, 0.9033], ["Br", "4c", 0.0671, 0.25, 0.7378], ["Br", "4c", 0.4094, 0.25, 0.258], ["Br", "8d", 0.1671, 0.5216, 0.254]], "relaxed_in": "r²SCAN+rVV10", "starting_structure": "a measured one from the Crystallography Open Database"}, "ground_state": {"method": "r²SCAN+rVV10", "program": "dft", "energy_above_hull_meV_per_atom": 0, "magnetic_order": "none"}, "notes_on_the_results": {"notes": ["The conductivity would be 22% higher without four-phonon scattering, and unchanged in the relaxation-time approximation.", "Our own correction for the longest sound waves, which phono3py's mesh samples poorly, gives 10% of the conductivity.", "The grains' walls are taken to scatter every phonon. The conductivity in grains includes 0.17 W/(m K) of tunnelling, which was calculated again with the walls' scattering added to the modes' widths. The values by axis within one grain include tunnelling.", "Tunnelling isn't calculated again for the mean values without four-phonon scattering and with one isotope of each element, but is held at 0.17 W/(m K).", "By the fitted force constants, the lowest optical mode at Γ is 25 cm⁻¹, moving the atoms mostly along b, with 77% of its kinetic energy on Br (40% on Br1 and 18% on Br3), 12% on Zn and 11% on Na (10% on Na1); and the lowest mode of the waves that double the cell, at q = (1/2, 0, 0), is 15 cm⁻¹, moving the atoms mostly along b, with 74% of its kinetic energy on Br (35% on Br3 and 21% on Br1), 15% on Zn and 10% on Na. Under 40 cm⁻¹ the fit can be off by tens of cm⁻¹, and can hide a weak instability. A mode can be low because its atoms are heavy, so these shares needn't show which atom is held most loosely.", "At 300 K its phonons are strongly damped. Heat then also shifts their frequencies, which is left out, and can change the value by a third or more.", "A separate calculation of its harmonic spectrum, by frozen waves, found no imaginary mode at its own wavevectors.", "The remaining notes are on the crystal's structure and ground state.", "Learned potentials relaxed some other structures of this formula and put them higher, and DFT didn't calculate them, so one may still be lower."]}, "run_times": {"this_property": ["Drawing of randomly displaced supercells: 2 s on 4 vCPUs (AMD EPYC).", "r²SCAN+rVV10 single point, 54 runs: from 7 s (84 atoms, 2 k-points) to 34 s (140 atoms, 2 k-points) on 16 vCPUs (AMD EPYC), summing to 15 min.", "r²SCAN DFPT permittivity and Born charges with their ground state (28 atoms, 12 k-points, further k-points of its own for the field's response): 1.9 min on 4 vCPUs (Intel Xeon 6975P-C).", "phono3py and FourPhonon, phonon Boltzmann transport with three-phonon scattering and randomly sampled four-phonon processes, after a fit of force constants to given forces (28 atoms, 189 three-phonon q-points): 4.9 min on 16 vCPUs (AMD EPYC).", "Together these used 5.5 vCPU-hours."]}}